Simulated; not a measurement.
{"formula": "Ca2LaAl6", "space_group": "P6/mmm", "property": "relaxed structure and formation energy", "method": {"name": "r²SCAN", "program": "dft", "known_error": "On alloys and other crystals with few anions or none in our tests, it missed measured formation enthalpies by 0.05 eV per atom and volumes by 1.5% on average. Its competing phases and elements may have used any of our builds. Put on one zero, their energies agreed within 0.13 meV per atom in nine of ten, but about one magnetic run in fifty ended in another state."}, "notes": ["A learned potential took the relaxation's first steps, and DFT finished it. No distortion of lower symmetry was looked for, except any that an order of spins or orbitals brings, so the crystal may be unstable against one.", "The hull is built from a list of measured and predicted phases of these elements, in the same method. Most of those were relaxed by a learned potential and then loosely by DFT, which in a few left the potential's cell as it was.", "The states at the Fermi level are averaged over about 0.1 eV.", "The formation energy is relative to fcc Ca, double hcp La and fcc Al.", "Our list of phases has no other structure of this formula, so none was compared."], "structure": {"cell": {"a": 7.989, "c": 3.825}, "sites": [["Ca", "2c", "1/3", "2/3", 0], ["La", "1a", 0, 0, 0], ["Al", "6k", 0.3346, 0, 0.5]], "relaxed_in": "r²SCAN", "before_relaxation": {"source": "a calculated one from the Alexandria database", "space_group": "P6/mmm", "cell": {"a": 8.059, "c": 3.714}, "sites": [["Ca", "2c", "1/3", "2/3", 0], ["La", "1a", 0, 0, 0], ["Al", "6k", 0.3343, 0, 0.5]]}}, "values": {"formation_energy_eV_per_atom": -0.344, "energy_above_hull_meV_per_atom": 78, "cohesive_energy_eV_per_atom": 3.64, "band_gap_eV": 0.0, "states_at_fermi_level_per_eV_per_atom": 0.46, "unenhanced_sommerfeld_coefficient_mJ_per_K2_per_mol_of_atoms": 1.08, "density_g_per_cm3": 2.99, "volume_Å3_per_atom": 23.49, "magnetic_order": "none", "dimensions_of_bonding": 3, "is_polar": false, "nearest_neighbours_Å": {"Al–Al": 2.64, "Ca–Al": 3.27, "La–Al": 3.29}, "neighbours": {"Ca": "12 Al at 3.27 Å and 2 Ca at 3.83 Å", "La": "12 Al at 3.29 Å and 2 La at 3.83 Å", "Al": "3 Al (1 at 2.64 and 2 at 2.67 Å), 4 Ca at 3.27 Å and 2 La at 3.29 Å"}, "lowest_mixture_of_other_formulas": [{"formula": "CaAl2", "space_group": "Fd-3m", "share_of_atoms": 0.667, "formation_energy_eV_per_atom": -0.363, "structure_is_from": "the Materials Project"}, {"formula": "LaAl2", "space_group": "Fd-3m", "share_of_atoms": 0.333, "formation_energy_eV_per_atom": -0.541, "structure_is_from": "the Materials Project"}], "energy_above_that_mixture_meV_per_atom": 78}, "notes_on_the_results": {"notes": ["No moments survive from a start with parallel spins."]}, "run_times": {"relaxation_and_ground_state": ["The learned potential PET-MAD, first guess at the structure, which DFT may not use (9 atoms): 12 s on 4 vCPUs (AMD EPYC).", "r²SCAN single point, 4 runs (9 atoms): from 4 s (225 k-points, light settings) to 11 s (54 k-points, spin-polarised) on 4 vCPUs (AMD EPYC), summing to 31 s.", "r²SCAN relaxation (9 atoms, 250 k-points, 5 steps): 15 s on 4 vCPUs (AMD EPYC).", "r²SCAN relaxation (9 atoms, 637 k-points, 5 steps): 11 s on 16 vCPUs (AMD EPYC).", "r²SCAN single point with band energies (9 atoms, 250 k-points, bands at 128 k-points): 6 s on 16 vCPUs (Intel Xeon).", "Together these used 8.4 vCPU-minutes."]}}